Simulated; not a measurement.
{"formula": "NiWO4", "space_group": "P2/c", "property": "each d shell's own U and V, and the gap and moments with them", "method": {"name": "linear response for U and V in r²SCAN, starting from the crystal as relaxed in r²SCAN+U (U = 2.4 eV on Ni and 3 eV on W)", "program": "dft", "settings": {"element": "Ni"}, "run_in": "r²SCAN+U+V", "as_run": ["The DFT code calculated U and V by linear response in r²SCAN, from small finite shifts of the levels, in the ground state's magnetic order and with no atom moved, and repeated that until they were self-consistent."], "by_quantity": ["band gap, spin moment of Ni: r²SCAN with its own U and V"], "in_general": "U, the repulsion within a d shell, and V, that with the ligands' p shells, come from their occupations' response to shifted levels, self-consistently in r²SCAN, on the ground state's structure and magnetic order. A U belongs to its functional and orbitals, here the 2+ ions'. Gaps missed measured ones by 0.4 eV on average in chlorides, bromides and chalcogenides, and 1 in oxides. MnF₂'s is over 3 eV too narrow. The DFT code calculates the states, their responses and each U and V. Our own scripts take means, gaps and orbitals' shares from its outputs, and the middle of any V that it gives only as a range.", "caveats": ["U and V are calculated, but the orbitals on which they act were chosen here partly for giving gaps nearer to some measured ones, perhaps including this crystal's."]}, "notes": ["The DFT code calculated U and V by linear response in r²SCAN, from small finite shifts of the levels, in the ground state's magnetic order and with no atom moved, and repeated that until they were self-consistent."], "values": {"mean_U_by_linear_response_in_r²SCAN_in_eV": 7.8, "mean_V_to_the_ligands_by_linear_response_in_r²SCAN_in_eV": 1.12, "band_gap_by_r²SCAN+U+V_in_eV": 4.03, "band_gap_by_r²SCAN+U_with_its_own_U_and_no_V_in_eV": 3.73, "largest_moment_of_an_atom_by_r²SCAN+U+V_in_μB": 1.77}, "structure": {"cell": {"a": 4.611, "b": 5.674, "c": 4.918, "beta": 89.97}, "sites": [["Ni", "2e", 0, 0.1581, 0.25], ["W", "2f", 0.5, 0.6799, 0.25], ["O", "4g", 0.2421, 0.1227, 0.5967], ["O", "4g", 0.2809, 0.392, 0.068]], "relaxed_in": "r²SCAN+U (U = 2.4 eV on Ni and 3 eV on W)", "starting_structure": "a measured one from the Crystallography Open Database"}, "notes_on_the_results": {"notes": ["U: Ni 7.80 and W 3.64 eV. V: Ni–O 1.13 eV at 2.05 Å and 1.08 eV at 2.09 Å, with 1.16 eV at lengths between; W–O 0.90 eV at 1.80 Å and 0.71 eV at 2.12 Å, with 0.83 eV at lengths between.", "Raising the d levels of one Ni atom drives electrons out of its shell at 0.0357 per eV with the potential held, and at 0.0285 once the other electrons have responded. U is roughly the difference of those two rates' reciprocals.", "Occupations of the natural d orbitals, out of 1: Ni, 8.13 electrons, majority 1.00 × 5 and minority 1.00 × 3, 0.08 × 2; W, 3.41 electrons, 0.38 × 2, 0.31 × 3 of each spin.", "Band gap: U and V give 4.03 eV, the same U alone gives 3.73 eV, and plain r²SCAN gives 2.21 eV.", "Moments within atomic spheres, with U and V, with the same U alone and with neither, in turn: Ni 1.77, 1.79 and 1.64 μB.", "Within 0.3 eV of the k-mesh's band edges, the valence band is 94% O p and 4% Ni d, and the conduction band 73% W d, 16% O p and 5% Ni d. Here d is counted on the 2+ ions' orbitals. So large a U sinks the filled d levels too far: the top came out mostly O p even in oxides whose real top is a 3d shell's, such as LiCoO₂, so this can't show whether the real top is d or p."]}, "run_times": {"this_calculation": ["r²SCAN+U+V self-consistent Hubbard parameters by finite-difference linear response in the cell and a supercell, with ground states and bands (192 atoms, 2 k-points, spin-polarised): 1.8 h on 60 vCPUs (AMD EPYC)."]}}